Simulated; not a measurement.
{"formula": "C16H12F3NO4", "space_group": "P-1", "property": "spin–orbit splittings at the band edges", "method": {"name": "r²SCAN with spin–orbit coupling", "program": "dft", "known_error": "In our tests on 11 semiconductors with no atom heavier than tellurium, r²SCAN's split-off energies were typically 5% under the measured ones (in Carrier and Wei, arXiv:cond-mat/0403409), while its gaps are usually too narrow, and its spin splittings have had only one test against measurement (Sakano et al., arXiv:1205.3005)."}, "notes": ["The bands, and so the gap, were made self-consistent with spin–orbit coupling, with no atom moved.", "The crystal has an inversion, which with time reversal keeps every level twofold, so no band's spins are split.", "Coordinates of k are in the reciprocal axes of the conventional cell.", "The remaining notes are on the crystal's structure and ground state.", "In a crystal of molecules, the gap in r²SCAN+rVV10 was typically 35 to 45% narrower than by G₀W₀ in our tests."], "values": {"r²SCAN_gap_without_the_coupling_eV": 2.11, "r²SCAN_gap_with_the_coupling_eV": 2.11, "valence_top_at": "zone-boundary point k = (0, 0.5, 0)", "conduction_bottom_at": "near k = (0.46, 0.29, 0.54)", "valence_spin_splitting_meV": 0, "valence_spin_splitting_coefficient_α_eV_Å": 0, "conduction_spin_splitting_meV": 0, "conduction_spin_splitting_coefficient_α_eV_Å": 0}, "structure": {"cell": {"a": 6.994, "b": 8.404, "c": 12.387, "alpha": 78.86, "beta": 76.9, "gamma": 72.76}, "sites": [["C", "2i", 0.0043, 0.0178, 0.2684], ["C", "2i", 0.0514, 0.111, 0.1596], ["C", "2i", 0.0526, 0.7682, 0.4037], ["C", "2i", 0.0902, 0.3005, 0.9285], ["C", "2i", 0.1097, 0.8506, 0.2998], ["C", "2i", 0.125, 0.3808, 0.8207], ["C", "2i", 0.157, 0.9041, 0.6521], ["C", "2i", 0.1712, 0.0439, 0.0691], ["C", "2i", 0.2069, 0.1363, 0.958], ["C", "2i", 0.211, 0.9932, 0.5501], ["C", "2i", 0.2766, 0.3008, 0.7389], ["C", "2i", 0.2936, 0.3904, 0.6233], ["C", "2i", 0.3583, 0.057, 0.8753], ["C", "2i", 0.3671, 0.3652, 0.2845], ["C", "2i", 0.3937, 0.138, 0.767], ["C", "2i", 0.4275, 0.4191, 0.1565], ["H", "2i", 0.0238, 0.7557, 0.8476], ["H", "2i", 0.0321, 0.6366, 0.0106], ["H", "2i", 0.0328, 0.5057, 0.7962], ["H", "2i", 0.1309, 0.6415, 0.4335], ["H", "2i", 0.1539, 0.214, 0.4451], ["H", "2i", 0.2385, 0.7835, 0.2446], ["H", "2i", 0.2388, 0.7734, 0.6699], ["H", "2i", 0.2469, 0.9101, 0.0764], ["H", "2i", 0.3349, 0.9397, 0.4865], ["H", "2i", 0.4282, 0.3708, 0.4713], ["H", "2i", 0.4477, 0.9297, 0.8966], ["H", "2i", 0.5094, 0.0725, 0.7046], ["O", "2i", 0.1747, 0.525, 0.598], ["O", "2i", 0.2851, 0.2474, 0.3115], ["O", "2i", 0.4178, 0.4449, 0.3439], ["O", "2i", 0.4413, 0.3096, 0.5496], ["N", "2i", 0.1065, 0.1534, 0.5243], ["F", "2i", 0.3254, 0.3713, 0.0947], ["F", "2i", 0.3722, 0.653, 0.8771], ["F", "2i", 0.3997, 0.5861, 0.1294]], "relaxed_in": "r²SCAN+rVV10", "starting_structure": "a measured one from the Crystallography Open Database"}, "ground_state": {"method": "r²SCAN+rVV10", "program": "dft", "energy_above_hull_meV_per_atom": 245, "magnetic_order": "none"}, "notes_on_the_results": {"notes": ["Without the coupling, neither edge is a threefold level that lies clear of the other bands, so no split-off energy is given."]}, "run_times": {"this_property": ["r²SCAN single point, 2 runs (72 atoms): 7 s (18 k-points) and 40 s (72 k-points) on 16 vCPUs.", "r²SCAN single point with band energies, 3 runs (72 atoms, 18 k-points): from 16 s (bands at 15 k-points) to 27 s (bands at 95 k-points) on 16 vCPUs (AMD EPYC), summing to 68 s.", "r²SCAN+SOC single point with band energies (72 atoms, 18 k-points, with a search for the band edges over many further k-points): 46 s on 16 vCPUs (AMD EPYC).", "Together these used 43 vCPU-minutes."]}}